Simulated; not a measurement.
{"material": "amorphous Hf₄₃La₃₈Al₁₉ oxynitride with 26% N", "family": "amorphous high-κ oxides", "design": {"base": "Hf", "second": "La", "second_percent": 38, "third": "Al", "third_percent": 19, "fourth": null, "fourth_percent": 0, "nitrogen": 26}, "nominal_atomic_percent": {"Al": 7.55, "Hf": 17.08, "La": 15.09, "N": 15.67, "O": 44.61}, "method": "The learned potential PET-MAD-S 1.6 cooled 6 melts of about 101 atoms (starting temperature 4300 to 4500 K) at 95 to 99 K/ps, with its pressure corrected to DFT's, to 45% of their starting temperature, and then to 300 K in a few ps. r²SCAN+rVV10 then relaxed each glass's atoms and volume at 0 K. Springs kept the hot anions from pairing. So fast a quench leaves more disorder than a real glass has, and the composition may really crystallise or unmix. VASP then calculated the cells in r²SCAN+rVV10 at one k-point, without spin. A cell counts as relaxed if no force is over 0.15 eV/Å. A learned potential proposes how the ions follow a strain or a field, and directions in which it slides are pinned. That can leave one cell's modulus a fifth too high. The moduli are Voigt's averages, an upper bound. Neighbours are counted within 1.32 times the cation's usual distance to its three nearest anions, and their means are over the cations. The mean bond length averages each kind of bond's median. The formation energy is from the elements' crystals and molecules, whose runs had their own cutoff and k-meshes, with no correction. The electrons' responses are plain r²SCAN's. The spectrum is of independent electrons on a finer mesh, with the empty bands raised by HSE06's shift. Tauc's line is fitted where α is 30,000 to 200,000 per cm, and no gap is given where it ends well below the cells' lowest transitions. The index is at 633 nm, from ε∞ in a finite field, with that spectrum's dispersion.", "check_against_measurements": {"summary": "Against measurements on dense films and bulk glasses of oxides and oxynitrides, this method's mean error, and its root-mean-square error in a change, were: density 1% low and 5% (45 cases); Young's modulus 18% low and 21% (29 cases); index 1% high and 3% (34 cases); dielectric constant κ 3% low and 37% (76 cases); Tauc gap 13% low and 23% (31 cases, and 1 with no value). Over amorphous materials of all sorts, they were 1% high and 2% for 50 bond lengths, and 1% high and 13% for 53 coordination numbers. No formation energy or thermal conductivity was compared.", "properties": {"density": {"bar": "met", "least_change_taken_as_resolved": "12%"}, "Young's modulus": {"bar": "missed, with an error in a change of 21% (23% among films), against a bar of 11% and 64% for predicting no change", "least_change_taken_as_resolved": "26%"}, "refractive index": {"bar": "missed, with an error in a change of 4.1% among films, against a bar of 3.5% and 19% for predicting no change", "least_change_taken_as_resolved": "7%"}, "dielectric constant κ": {"bar": "missed, with an error in a change of 37% (45% among films), against a bar of 15% and 90% for predicting no change", "least_change_taken_as_resolved": "57%"}, "Tauc gap": {"bar": "missed, with an error in a change of 23%, against a bar of 9% and 39% for predicting no change", "least_change_taken_as_resolved": "26%"}, "mean bond length": {"bar": "missed, with an error in a change of 2.7% among films, against a bar of 2% and 22% for predicting no change", "least_change_taken_as_resolved": "4%"}, "mean coordination number": {"bar": "missed, with an error in a change of 13% (15% among films), against a bar of 10% and 69% for predicting no change", "least_change_taken_as_resolved": "17%"}}}, "known_limit": "In the comparison with measurements, five of nine films with much La or Zr had a calculated κ of 1.6 to 1.8 times the measured one, though two of LaLuO₃ had a third too little. So a rise in κ that comes from adding either may not be real.", "density_g_per_cm3": {"mean": 7.204, "standard_error": 0.106, "cells": 6}, "youngs_modulus_gpa": {"mean": 106.348, "standard_error": 7.548, "cells": 6}, "refractive_index": {"mean": 2.171, "standard_error": 0.02, "cells": 4}, "static_dielectric_constant": {"mean": 21.025, "standard_error": 1.458, "cells": 4}, "tauc_gap_ev": {"mean": 3.812, "standard_error": 0.046, "cells": 4}, "mean_coordination": {"mean": 5.78, "standard_error": 0.056, "cells": 6}, "mean_bond_length_angstrom": {"mean": 2.255, "standard_error": 0.003, "cells": 6}, "formation_energy_ev_per_atom": {"mean": -3.087, "standard_error": 0.008, "cells": 6}, "reuss_lower_bound_on_youngs_modulus_gpa": 91.63, "neighbours": {"Al": {"N": {"number": 1.244, "median_distance_angstrom": 1.865}, "O": {"number": 2.822, "median_distance_angstrom": 1.781}}, "Hf": {"N": {"number": 2.01, "median_distance_angstrom": 2.116}, "O": {"number": 3.577, "median_distance_angstrom": 2.1}}, "La": {"N": {"number": 1.37, "median_distance_angstrom": 2.599}, "O": {"number": 5.467, "median_distance_angstrom": 2.505}}, "N": {"Al": {"number": 0.589, "median_distance_angstrom": 1.865}, "Hf": {"number": 2.2, "median_distance_angstrom": 2.116}, "La": {"number": 1.326, "median_distance_angstrom": 2.599}}, "O": {"Al": {"number": 0.469, "median_distance_angstrom": 1.781}, "Hf": {"number": 1.373, "median_distance_angstrom": 2.1}, "La": {"number": 1.856, "median_distance_angstrom": 2.505}}}, "spectrum": {"note": "Near and below the gap it includes the defect states that so fast a quench leaves.", "photon_energy_ev": [2.8, 3.3, 3.8, 4.3, 4.8, 5.3, 5.8, 6.3, 6.8], "epsilon_2": [0.0, 0.003, 0.04, 0.394, 1.104, 2.177, 3.017, 3.634, 4.241]}, "notes_on_the_results": {"remarks": ["HSE06's highest filled and lowest empty levels at Γ, which may be a defect's, lie 2.99, 3.74, 3.78, 3.77 eV apart in the cells. It puts the six levels on each side of the gap 0.88 eV further apart, on average, than r²SCAN does.", "Tauc's line is fitted to the cells' mean r²SCAN spectrum of independent electrons, raised by that much, where α is 30,000 to 200,000 cm⁻¹. α first reaches 10,000 cm⁻¹ at 4.05 eV and 100,000 cm⁻¹ at 4.80 eV.", "The cells' own indices are 2.164, 2.193, 2.118, 2.208, and those cells' mean density is 7.187 g/cm³."]}, "run_times": ["melt and quench on the learned potential PET-MAD-S 1.6 (with VASP's single points, to correct its pressure), 6 runs (96 to 103 atoms): 8,322 to 11,858 s each on 4 vCPUs (AMD EPYC, Intel Xeon).", "r²SCAN+rVV10 relaxation in VASP, 6 runs (96 to 103 atoms): 861 to 6,516 s each on 16 vCPUs (AMD EPYC, Intel Xeon).", "r²SCAN response to a field in VASP, 4 runs (96 to 103 atoms): 2,026 to 4,281 s each on 16 vCPUs (AMD EPYC, Intel Xeon).", "r²SCAN+rVV10 force constants in VASP, 4 runs (96 to 103 atoms): 812 to 2,646 s each on 16 vCPUs (Intel Xeon).", "r²SCAN+rVV10 elastic constants in VASP, 6 runs (96 to 103 atoms): 2,037 to 4,847 s each on 16 vCPUs (AMD EPYC, Intel Xeon).", "HSE06 levels in VASP, 4 runs (96 to 103 atoms): 358 to 642 s each on 16 vCPUs (AMD EPYC, Intel Xeon).", "r²SCAN optical spectrum in VASP, 4 runs (96 to 103 atoms): 675 to 2,762 s each on 16 vCPUs (AMD EPYC, Intel Xeon)."]}